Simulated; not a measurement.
{"material": "amorphous SiO₂/largely crystalline HfO₂ with an oxide layer of 75% Mg and 25% La", "family": "dipole layers between amorphous silica and largely crystalline hafnia", "design": {"dopant": "La", "codopant": "Mg", "share": 75}, "added_cations_1e14_per_cm2": {"La": 1.81, "Mg": 5.44}, "method": "Learned potentials made this structure. NEP89 quenched the two films, and PET-MAD relaxed them, and then, with every mass set to 25 u, melted the middle of the stack at 5000 K, held it at 3200 K for 4.5 ps, cooled it to 1400 K in 9 ps and then to 100 K, and relaxed it. r²SCAN at 500 eV (PAW, Γ point, dipole correction) then relaxed it for up to 12 steps, towards 0.12 eV/Å. Atoms tagged 0 stayed where the potentials put them, and those tagged 2 moved as one body. The undoped stacks' and crystalline oxides' values were calculated beforehand in the DFT code, with the same PAW files. A threshold shift is the vacuum step of a blank, which is the same stack with a layer of HfO₂, less this stack's.", "check_against_measurements": "This method missed its check: for six elements, differences between mean shifts were 0.32 V off, where 0.25 was allowed and predicting no change gives 0.44. That supports a large change's direction, and not its size. The other quantities are unchecked.", "limits": "There is no silicon channel, gate metal or fixed charge, and the layer was put at the interface by hand. The potentials have no explicit long-range electrostatics. PET-MAD's energies favour large dipoles more than r²SCAN's do, so it probably exaggerates differences between layers. The slab's free faces can set its gap. The melt's height is fixed by an assumed volume for each oxide, which the added thickness mostly repeats.", "note": "This is one small glass. Its step scatters from glass to glass by 0.6 to 1.2 V, depending on the layer, so only the mean of many is a prediction. A state's shares are as the DFT code divides it among the atoms, and another division would give other shares.", "zero_of_the_shifts": "The blank only adds HfO₂ to HfO₂, which should shift nothing, yet its vacuum step lies 0.26 ± 0.05 V from that of the stack with no layer, for an unknown cause. So the zero of these shifts is unsure by about that much, and those from the blank were mostly more negative than the measured ones.", "threshold_shift_of_all_cells_V": {"mean": -0.414, "standard_error": 0.083, "cells": 127, "mean_from_the_stack_with_no_layer": -0.152}, "r2SCAN": {"vacuum_step_hafnia_less_silica_eV": -1.748, "slab_gap_eV": 3.472, "highest_filled_state_shares": {"O": 0.94, "Si": 0.0, "Hf": 0.01, "Mg": 0.05, "La": 0.0}, "lowest_empty_state_shares": {"O": 0.4, "Si": 0.0, "Hf": 0.6, "Mg": 0.0, "La": 0.0}, "threshold_shift_V": 0.223, "largest_force_left_eV_per_angstrom": 0.096, "dopants": {"La": {"effective_coordination_number": 4.96, "oxygen_bond_angstrom": 2.373, "share_of_its_oxygens_on_Si": 0.33, "share_of_its_oxygens_on_Hf": 0.67}, "Mg": {"effective_coordination_number": 3.94, "oxygen_bond_angstrom": 2.025, "share_of_its_oxygens_on_Si": 0.53, "share_of_its_oxygens_on_Hf": 0.42}}, "Si_O_Si_bridges": 43, "oxygens_on_one_Si": 10, "O_O_bonds": 0}, "structure_from_the_learned_potentials": {"cell_angstrom": [10.5, 10.5, 28.0], "elements": "O Si Si O O O Si O O O O Si O Si Si O Si Si O O O Si Si O O O O O O O O O Si O O O Si Si O O O Si O O O O Si O Si O Si O O O O Si O O Si Si O O Si Si O O Si O Si O O O Hf O O Hf O O Hf O O O Hf Hf Hf O O Hf O O Hf O O Hf O O O Hf O O O O O O Hf Hf O O O O O O O O O O O Hf Hf O O O O O O Hf Hf O O Hf O O Hf Hf Hf O O O O Hf O Hf Hf Hf O O Mg Mg O La Mg O O La O O O Mg O Mg Mg", "tags": "11011110011110101111101110110111100101000000001100000110011111001001000012212211222112212211122211111112211121121222122111212212221122222111122111111111111111111", "positions_angstrom": [[1.49, 2.62, 9.528], [1.689, 7.989, 9.207], [0.545, 3.571, 8.624], [0.347, 2.66, 11.919], [10.427, 4.658, 9.68], [8.122, 3.137, 11.813], [4.586, 2.09, 11.479], [4.433, 6.752, 5.037], [5.133, 9.379, 5.533], [9.144, 9.628, 10.586], [4.793, 5.424, 9.28], [10.004, 6.104, 10.359], [8.987, 0.9, 12.55], [8.955, 9.348, 6.674], [5.638, 10.211, 12.88], [5.259, 4.156, 5.093], [0.943, 10.034, 15.62], [8.622, 9.802, 12.131], [0.068, 8.767, 16.044], [4.968, 1.43, 10.049], [9.708, 5.967, 11.904], [8.358, 6.497, 7.927], [4.033, 8.645, 10.909], [6.817, 5.242, 12.726], [5.224, 3.609, 11.584], [4.256, 7.725, 7.474], [8.695, 6.545, 9.479], [0.222, 0.58, 14.658], [6.817, 6.023, 7.851], [5.388, 1.317, 12.666], [1.361, 0.54, 16.977], [6.972, 9.751, 12.127], [5.683, 0.188, 9.272], [9.848, 2.943, 7.65], [9.446, 10.3, 7.888], [4.23, 7.153, 11.333], [4.066, 5.213, 5.471], [1.754, 3.04, 11.117], [5.896, 3.523, 7.503], [5.955, 1.586, 5.578], [10.474, 4.151, 5.36], [6.244, 3.152, 5.957], [1.408, 8.662, 7.711], [2.59, 8.597, 5.47], [10.284, 9.016, 5.748], [8.441, 7.936, 7.247], [6.877, 4.168, 11.549], [9.427, 1.597, 9.981], [6.064, 0.06, 6.191], [7.864, 3.404, 5.771], [1.165, 8.214, 6.178], [2.559, 4.74, 5.024], [1.379, 4.453, 7.527], [7.271, 0.366, 9.357], [2.975, 2.047, 11.704], [1.242, 4.994, 5.975], [0.971, 6.608, 6.006], [2.52, 6.594, 9.027], [9.361, 2.138, 11.509], [8.863, 0.186, 9.375], [5.164, 9.308, 9.924], [6.966, 4.328, 9.902], [9.262, 3.897, 6.435], [3.867, 6.323, 8.264], [2.6, 8.963, 10.151], [5.434, 0.229, 7.691], [4.122, 8.143, 5.876], [0.444, 7.415, 10.016], [6.134, 4.733, 8.565], [9.126, 5.378, 7.077], [7.634, 10.082, 6.034], [3.843, 5.244, 7.07], [1.754, 4.671, 15.584], [5.583, 7.656, 21.16], [5.582, 10.379, 20.966], [0.254, 2.462, 17.417], [9.083, 7.655, 21.158], [7.335, 5.169, 22.921], [0.493, 7.322, 17.4], [5.552, 6.08, 17.335], [9.085, 10.379, 20.967], [0.332, 2.728, 22.971], [9.083, 3.876, 22.548], [9.104, 4.988, 18.834], [7.39, 2.444, 17.346], [3.832, 5.17, 22.921], [9.081, 2.405, 21.158], [3.858, 7.295, 17.43], [3.832, 7.978, 22.973], [7.332, 2.728, 22.977], [9.116, 10.362, 18.841], [0.383, 1.109, 19.296], [7.235, 6.935, 15.493], [9.084, 9.125, 22.55], [0.334, 7.978, 22.973], [0.334, 10.42, 22.924], [2.27, 4.502, 11.332], [2.207, 4.709, 18.946], [4.126, 7.301, 15.484], [5.27, 8.602, 17.953], [7.268, 6.313, 19.284], [7.629, 9.201, 18.244], [0.091, 9.016, 18.774], [0.332, 5.17, 22.921], [2.084, 3.875, 22.548], [7.164, 7.387, 17.439], [3.81, 6.235, 19.311], [5.748, 1.049, 17.23], [7.333, 10.418, 22.924], [3.759, 0.584, 19.095], [9.128, 1.121, 17.26], [9.085, 5.129, 20.964], [3.942, 3.621, 19.073], [2.084, 10.378, 20.966], [5.584, 5.13, 20.965], [5.584, 2.405, 21.161], [7.353, 1.069, 19.315], [5.584, 3.876, 22.548], [7.332, 6.541, 21.448], [2.323, 8.531, 17.803], [7.396, 3.769, 19.035], [0.436, 6.266, 19.273], [2.084, 2.404, 21.159], [9.11, 3.705, 17.18], [3.833, 2.729, 22.974], [3.833, 1.289, 21.449], [5.616, 4.75, 18.87], [7.334, 7.977, 22.975], [2.082, 5.129, 20.965], [2.083, 9.125, 22.549], [0.328, 3.761, 19.02], [5.563, 9.973, 14.454], [0.332, 6.54, 21.447], [5.584, 9.126, 22.55], [0.332, 1.29, 21.448], [2.083, 7.656, 21.157], [3.833, 10.419, 22.925], [2.151, 3.4, 17.289], [2.192, 5.939, 17.27], [1.87, 10.204, 18.812], [0.604, 3.002, 15.346], [7.332, 1.29, 21.45], [3.832, 6.541, 21.447], [5.71, 10.351, 18.772], [9.074, 6.607, 17.524], [7.4, 2.149, 15.31], [2.11, 1.554, 14.703], [5.564, 1.307, 15.213], [2.375, 9.878, 14.906], [9.098, 6.705, 13.981], [3.891, 8.88, 14.453], [3.81, 2.078, 15.39], [5.728, 3.64, 17.041], [5.456, 5.273, 14.973], [9.19, 8.782, 13.169], [0.386, 6.119, 15.52], [3.282, 4.867, 14.453], [9.137, 1.612, 14.626], [4.247, 9.478, 12.347], [3.94, 5.316, 11.209], [4.022, 2.456, 17.318]]}, "structure_after_r2SCAN": {"cell_angstrom": [10.5, 10.5, 28.0], "elements": "O Si Si O O O Si O O O O Si O Si Si O Si Si O O O Si Si O O O O O O O O O Si O O O Si Si O O O Si O O O O Si O Si O Si O O O O Si O O Si Si O O Si Si O O Si O Si O O O Hf O O Hf O O Hf O O O Hf Hf Hf O O Hf O O Hf O O Hf O O O Hf O O O O O O Hf Hf O O O O O O O O O O O Hf Hf O O O O O O Hf Hf O O Hf O O Hf Hf Hf O O O O Hf O Hf Hf Hf O O Mg Mg O La Mg O O La O O O Mg O Mg Mg", "tags": "11011110011110101111101110110111100101000000001100000110011111001001000012212211222112212211122211111112211121121222122111212212221122222111122111111111111111111", "positions_angstrom": [[1.497, 2.602, 9.528], [1.7, 7.976, 9.19], [0.545, 3.571, 8.624], [0.324, 2.638, 11.87], [10.439, 4.648, 9.684], [8.092, 3.14, 11.812], [4.591, 1.91, 11.429], [4.433, 6.752, 5.037], [5.133, 9.379, 5.533], [9.331, 9.65, 10.506], [4.84, 5.478, 9.279], [10.024, 6.101, 10.331], [9.039, 0.883, 12.465], [8.955, 9.348, 6.674], [5.832, 10.125, 12.698], [5.259, 4.156, 5.093], [1.419, 9.873, 15.257], [8.763, 9.784, 12.023], [0.574, 8.559, 15.66], [4.85, 1.089, 10.073], [9.758, 5.937, 11.882], [8.358, 6.497, 7.927], [4.058, 8.532, 10.863], [6.542, 5.203, 12.434], [5.219, 3.404, 11.36], [4.256, 7.725, 7.474], [8.706, 6.544, 9.481], [0.697, 0.43, 14.301], [6.817, 6.023, 7.851], [5.554, 1.243, 12.586], [1.811, 0.326, 16.636], [7.131, 9.656, 11.906], [5.681, -0.044, 9.242], [9.848, 2.943, 7.65], [9.446, 10.3, 7.888], [4.084, 7.13, 11.588], [4.066, 5.213, 5.471], [1.763, 2.986, 11.121], [5.896, 3.523, 7.503], [5.955, 1.586, 5.578], [10.474, 4.151, 5.36], [6.244, 3.152, 5.957], [1.408, 8.662, 7.711], [2.59, 8.597, 5.47], [10.284, 9.016, 5.748], [8.441, 7.936, 7.247], [6.804, 4.048, 11.376], [9.316, 1.647, 9.921], [6.064, 0.06, 6.191], [7.864, 3.404, 5.771], [1.165, 8.214, 6.178], [2.559, 4.74, 5.024], [1.379, 4.453, 7.527], [7.261, 0.202, 9.368], [2.974, 1.928, 11.803], [1.242, 4.994, 5.975], [0.971, 6.608, 6.006], [2.506, 6.583, 8.998], [9.328, 2.159, 11.453], [8.862, 0.185, 9.346], [5.222, 9.0, 9.792], [7.049, 4.215, 9.784], [9.262, 3.897, 6.435], [3.867, 6.323, 8.264], [2.638, 8.928, 10.131], [5.434, 0.229, 7.691], [4.122, 8.143, 5.876], [0.459, 7.411, 10.018], [6.134, 4.733, 8.565], [9.126, 5.378, 7.077], [7.634, 10.082, 6.034], [3.843, 5.244, 7.07], [2.316, 4.438, 15.204], [6.075, 7.435, 20.794], [6.074, 10.158, 20.6], [0.733, 2.284, 17.015], [9.575, 7.434, 20.792], [7.827, 4.948, 22.555], [1.035, 7.118, 17.07], [6.054, 5.886, 17.036], [9.577, 10.158, 20.601], [0.824, 2.508, 22.605], [9.575, 3.655, 22.182], [9.583, 4.784, 18.454], [7.836, 2.242, 17.019], [4.324, 4.949, 22.555], [9.573, 2.184, 20.792], [4.362, 7.09, 17.12], [4.324, 7.757, 22.607], [7.824, 2.507, 22.61], [9.612, 10.184, 18.458], [0.856, 0.909, 18.927], [7.704, 6.747, 15.215], [9.576, 8.904, 22.184], [0.825, 7.756, 22.607], [0.826, 10.199, 22.558], [2.314, 4.417, 11.383], [2.684, 4.488, 18.59], [4.583, 7.042, 15.181], [5.774, 8.388, 17.661], [7.788, 6.113, 18.94], [8.126, 9.05, 17.819], [0.57, 8.818, 18.397], [0.824, 4.949, 22.555], [2.576, 3.654, 22.182], [7.653, 7.206, 17.15], [4.302, 6.014, 18.969], [6.168, 0.862, 16.887], [7.825, 10.197, 22.557], [4.235, 0.385, 18.746], [9.598, 0.923, 16.836], [9.577, 4.908, 20.598], [4.413, 3.398, 18.752], [2.576, 10.157, 20.6], [6.076, 4.909, 20.599], [6.076, 2.184, 20.795], [7.848, 0.87, 18.938], [6.076, 3.655, 22.182], [7.824, 6.32, 21.082], [2.824, 8.329, 17.464], [7.871, 3.572, 18.69], [0.952, 6.058, 18.902], [2.576, 2.183, 20.792], [9.551, 3.512, 16.815], [4.325, 2.508, 22.608], [4.325, 1.068, 21.083], [6.076, 4.529, 18.534], [7.826, 7.756, 22.609], [2.574, 4.908, 20.599], [2.575, 8.904, 22.183], [0.789, 3.563, 18.638], [5.837, 9.782, 14.245], [0.824, 6.319, 21.081], [6.076, 8.905, 22.184], [0.824, 1.068, 21.082], [2.574, 7.435, 20.791], [4.325, 10.198, 22.558], [2.628, 3.184, 16.959], [2.751, 5.702, 16.919], [2.35, 10.006, 18.448], [1.075, 2.866, 15.005], [7.824, 1.069, 21.084], [4.324, 6.32, 21.081], [6.194, 10.158, 18.409], [9.588, 6.431, 17.156], [7.782, 2.006, 15.007], [2.602, 1.34, 14.106], [5.925, 1.182, 14.892], [2.834, 9.685, 14.536], [9.685, 6.815, 13.944], [4.227, 8.52, 14.038], [4.166, 2.001, 15.049], [6.161, 3.43, 16.729], [5.972, 5.081, 14.716], [9.38, 8.867, 13.12], [0.994, 5.917, 15.228], [3.737, 4.75, 13.902], [9.535, 1.36, 14.422], [4.404, 9.527, 12.151], [3.96, 5.229, 11.908], [4.45, 2.229, 16.998]]}, "run_times": ["melt and quench of 2 cells with the learned potential PET-MAD, 64 runs (161 atoms): 1,964 to 5,217 s each on 4 vCPUs (AMD EPYC, Intel Xeon).", "r²SCAN relaxation, 127 runs (161 atoms): 102 to 968 s each on 16 vCPUs (AMD EPYC, Intel Xeon).", "HSE06 single point, 4 runs (161 atoms): 380 to 702 s each on 16 vCPUs (AMD EPYC, Intel Xeon)."]}